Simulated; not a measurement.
{"formula": "C10H6N2O4S", "space_group": "P-1", "property": "spin–orbit splittings at the band edges", "method": {"name": "r²SCAN with spin–orbit coupling", "program": "dft", "known_error": "In our tests on 11 semiconductors with no atom heavier than tellurium, r²SCAN's split-off energies were typically 5% under the measured ones (in Carrier and Wei, arXiv:cond-mat/0403409), while its gaps are usually too narrow, and its spin splittings have had only one test against measurement (Sakano et al., arXiv:1205.3005)."}, "notes": ["The bands, and so the gap, were made self-consistent with spin–orbit coupling, with no atom moved.", "The crystal has an inversion, which with time reversal keeps every level twofold, so no band's spins are split.", "Coordinates of k are in the reciprocal axes of the conventional cell."], "caution": "The crystal's structure or ground state is in some doubt; see the notes after the results.", "structure": {"cell": {"a": 4.792, "b": 10.806, "c": 10.6, "alpha": 116.05, "beta": 101.46, "gamma": 93.84}, "sites": [["C", "2i", 0.0111, 0.1732, 0.3648], ["C", "2i", 0.0184, 0.0781, 0.8185], ["C", "2i", 0.0891, 0.0702, 0.2458], ["C", "2i", 0.1116, 0.3143, 0.4153], ["C", "2i", 0.1982, 0.1493, 0.7805], ["C", "2i", 0.2791, 0.1133, 0.1822], ["C", "2i", 0.293, 0.3571, 0.3494], ["C", "2i", 0.3007, 0.3015, 0.8749], ["C", "2i", 0.378, 0.2547, 0.2358], ["C", "2i", 0.4344, 0.7388, 0.2988], ["H", "2i", 0.0488, 0.8561, 0.0847], ["H", "2i", 0.0466, 0.3909, 0.507], ["H", "2i", 0.1317, 0.8543, 0.5808], ["H", "2i", 0.349, 0.0369, 0.0925], ["H", "2i", 0.3658, 0.4663, 0.3828], ["H", "2i", 0.3863, 0.546, 0.1128], ["O", "2i", 0.2174, 0.3728, 0.9821], ["O", "2i", 0.2685, 0.7117, 0.359], ["O", "2i", 0.3118, 0.5777, 0.7723], ["O", "2i", 0.3499, 0.7933, 0.9316], ["N", "2i", 0.4145, 0.702, 0.8273], ["N", "2i", 0.4932, 0.6485, 0.1721], ["S", "2i", 0.3554, 0.0909, 0.6345]], "relaxed_in": "r²SCAN+rVV10", "starting_structure": "a measured one from the Crystallography Open Database"}, "values": {"r²SCAN_gap_without_the_coupling_eV": 1.73, "r²SCAN_gap_with_the_coupling_eV": 1.73, "valence_top_at": "zone-boundary point k = (0.5, 0.5, −0.5)", "conduction_bottom_at": "near k = (−0.52, 0.08, 0.13)", "valence_spin_splitting_meV": 0, "valence_spin_splitting_coefficient_α_eV_Å": 0, "conduction_spin_splitting_meV": 0, "conduction_spin_splitting_coefficient_α_eV_Å": 0}, "ground_state": {"method": "r²SCAN+rVV10", "program": "dft", "energy_above_hull_meV_per_atom": 351, "magnetic_order": "none"}, "notes_on_the_results": {"notes": ["Without the coupling, neither edge is a threefold level that lies clear of the other bands, so no split-off energy is given.", "The remaining notes are on the crystal's structure and ground state.", "Its volume ends 6% smaller than in the measured structure from which it began. The calculation leaves out thermal and zero-point expansion.", "In our tests on crystals of molecules, so narrow a gap in r²SCAN+rVV10 was typically 25 to 40% narrower than HSE06's, which may itself be too narrow."]}, "run_times": {"this_property": ["r²SCAN single point, 2 runs (46 atoms): 7 s (24 k-points) and 18 s (96 k-points) on 16 vCPUs (AMD EPYC).", "r²SCAN single point with band energies, 2 runs (46 atoms, 24 k-points): 12 s (bands at 22 k-points) and 16 s (bands at 69 k-points) on 16 vCPUs (AMD EPYC).", "r²SCAN+SOC single point with band energies (46 atoms, 24 k-points, with a search for the band edges over many further k-points): 20 s on 16 vCPUs (AMD EPYC).", "Together these used 19 vCPU-minutes."]}}